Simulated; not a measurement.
{"formula": "CaLaGa3OS6", "space_group": "P2_1", "property": "refractive index and optical absorption", "method": {"name": "r²SCAN by independent particles, moved to HSE06's gap, without excitons, local fields, phonons or spin–orbit coupling", "program": "dft", "known_error": "In our tests on 54 crystals with direct gaps over 1.2 eV, it missed the refractive index measured below the gap by 3% on average, while Abbe numbers were about a quarter too high, and absorption near the edge was often only half the measured."}, "notes": ["r²SCAN misplaces the f levels of La, so the transitions from or to them are unreliable.", "The onsets share the error of HSE06's gap. In our tests on 150 semiconductors to which it gave 1 to 4 eV, HSE06 missed the measured gap by 0.3 eV on average, and was up to about 1 eV too narrow in ionic ones.", "The remaining notes are on the crystal's structure and ground state.", "The gap in r²SCAN is typically 20 to 30% too narrow, by our tests."], "values": {"refractive_index_at_long_wavelengths": 2.23, "electronic_permittivity": 4.98, "refractive_index_at_589_nm": 2.32, "refractive_index_at_589_nm_by_polarisation": {"along b": 2.28, "along c": 2.28, "along a": 2.38}, "birefringence_at_long_wavelengths": 0.088, "birefringence_at_589_nm": 0.101, "abbe_number": 20, "onset_of_direct_absorption_at_1_per_μm_eV": 4.05, "onset_above_band_gap_eV": 0.24, "onset_of_direct_absorption_at_10_per_μm_eV": 4.43, "direct_absorption_at_589_nm_per_μm": 0, "efficiency_of_an_ideal_solar_cell_0.5_μm_thick_by_direct_absorption_percent": 0.1}, "structure": {"cell": {"a": 6.058, "b": 9.33, "c": 9.325, "beta": 90.11}, "sites": [["Ca", "2a", 0.0118, 0, 0.4059], ["La", "2a", 0.013, 0.3044, 0.1005], ["Ga", "2a", 0.4295, 0.0275, 0.1234], ["Ga", "2a", 0.4307, 0.2808, 0.3765], ["Ga", "2a", 0.5003, 0.1554, 0.7441], ["O", "2a", 0.2842, 0.1606, 0.2422], ["S", "2a", 0.2065, 0.7867, 0.6165], ["S", "2a", 0.2071, 0.5174, 0.8854], ["S", "2a", 0.2493, 0.2193, 0.5791], ["S", "2a", 0.2504, 0.488, 0.3196], ["S", "2a", 0.2541, 0.0852, 0.9141], ["S", "2a", 0.2521, 0.8232, 0.1857]], "relaxed_in": "r²SCAN", "starting_structure": "a calculated one from the Materials Project"}, "ground_state": {"method": "r²SCAN", "program": "dft", "energy_above_hull_meV_per_atom": 0, "magnetic_order": "none"}, "notes_on_the_results": {"notes": ["Every transition is moved up by 0.68 eV, which makes the least direct gap 3.83 eV, as in HSE06. That is also its band gap, to within 0.02 eV.", "The transition across r²SCAN's least direct gap, at Γ, is weak: its Kane energy 2|p|²/m is 0.92 eV, as a mean over polarisations. That is summed over the 2 transitions within about 0.03 eV of the lowest. The first transition at that point whose mean Kane energy is 1 eV or more lies 0.27 eV higher.", "Some polarisation reaches 1 per μm at 3.97 eV, and at 4.08 eV all of them do, a spread of 0.11 eV. The first polarisation lies along c and the last at 24° from a, 67° apart.", "Up to 11 eV, the mean ε₂, smoothed, has a peak of 9.7 at 6.9 eV."]}, "run_times": {"this_property": ["HSE06 single point with band energies (24 atoms, 12 k-points, bands at 9 k-points): 77 s on 16 vCPUs (AMD EPYC).", "r²SCAN single point with independent-particle optics, 2 runs (24 atoms, 45 k-points): 59 s (1 k-point for the optics, 80 empty bands) and 6.0 min (133 empty bands) on 16 vCPUs.", "Together these used 2.2 vCPU-hours."]}}